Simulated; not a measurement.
{"formula": "CeOs4P12", "space_group": "Im-3", "property": "the elastic constants, and the bulk, shear and Young's moduli", "method": {"name": "small strains, starting from the crystal as relaxed in revPBE", "program": "our DFT code", "run_in": "revPBE", "as_run": ["Our DFT code strained the relaxed crystal, in revPBE."], "in_general": "The cell is strained slightly along each independent direction, its atoms are relaxed, and the elastic constants are read from the stresses, in the ground state's own method and magnetic order. The moduli are Hill's means for a dense polycrystal at 0 K. They say how a perfect crystal gives at first, and nothing of when it yields or breaks. Our DFT code, VASP or ABINIT gives the forces and stresses, and our own scripts fit the constants to them. Outside our DFT code they also relax the atoms, and they correct VASP's stress for its cutoff."}, "notes": ["Our DFT code strained the relaxed crystal, in revPBE."], "values": {"bulk_modulus_in_GPa": 170, "shear_modulus_in_GPa": 118, "Young's_modulus_in_GPa": 287}, "structure": {"cell": {"a": 8.145}, "sites": [["Ce", "2a", 0, 0, 0], ["Os", "8c", 0.25, 0.25, 0.25], ["P", "24g", 0, 0.1433, 0.3549]], "relaxed_in": "revPBE", "starting_structure": "a calculated one from the Materials Project"}, "notes_on_the_results": {"notes": ["Elastic constants in GPa (atoms relaxed under strains of about 1%): C₁₁ = 332, C₁₂ = 89.8, C₄₄ = 116.", "A polycrystal, by Hill's mean: bulk modulus 170 GPa, shear modulus 118 GPa, Young's modulus 287 GPa, Poisson's ratio 0.22."]}, "run_times": {"this_calculation": ["Our DFT code, revPBE relaxation in a fixed cell for the elastic constants, 2 runs (17 atoms, 10×10×10 k-mesh): 67 s (3 steps) and 80 s (4 steps) on 16 vCPUs (AMD EPYC)."]}}